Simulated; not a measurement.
{"formula": "SrFe2As2", "space_group": "I4/mmm", "property": "relaxed structure and ground state", "method": {"name": "vdW-DF-cx", "program": "VASP 6.6.1", "in_general": "The crystal is relaxed with density functional theory in VASP, a plane-wave PAW code, using vdW-DF-cx, a nonlocal van der Waals functional, with spin. DFT starts from a learned potential's guess (PET-MAD or PET-OMat) where that lies near the starting structure, and from the starting structure too where the guess goes far. A few collinear magnetic orders are tried wherever a moment survives, and the relaxation keeps the starting symmetry unless such an order lowers it. All this is at 0 K, for perfectly ordered crystals, without zero-point energy, spin–orbit coupling or a Hubbard U. VASP gives the energies, forces and stresses, and our own optimiser moves the atoms and the cell, with the stress corrected for the finite cutoff.", "caveats": ["This functional's exchange is a GGA's, which makes a magnetic insulator's gap far too narrow, or closes it. In our test rev-vdW-DF2 gave NiCl₂ 1.0 eV, where HSE06 gave 4.2."]}, "notes": ["This functional's exchange is a GGA's, which makes a magnetic insulator's gap far too narrow, or closes it. In our test rev-vdW-DF2 gave NiCl₂ 1.0 eV, where HSE06 gave 4.2."], "structure": {"cell": {"a": 3.882, "c": 11.897}, "sites": [["Sr", "2a", 0, 0, 0], ["Fe", "4d", 0, 0.5, 0.25], ["As", "4e", 0, 0, 0.3582]], "relaxed_in": "vdW-DF-cx", "starting_structure": "a measured one from the Crystallography Open Database", "before_relaxation": {"space_group": "I4/mmm", "cell": {"a": 3.924, "c": 12.364}, "sites": [["Sr", "2a", 0, 0, 0], ["Fe", "4d", 0, 0.5, 0.25], ["As", "4e", 0, 0, 0.36]]}}, "values": {"volume_Å3_per_atom": 17.93, "density_g_per_cm3": 6.47, "formation_energy_eV_per_atom": -0.599, "band_gap_eV": 0.0, "magnetic_order": "antiferromagnetic", "net_spin_moment_μB_per_formula_unit": 0.0, "largest_atomic_spin_moment_μB": 1.51}, "measured": ["Measured at 297 K: a = 3.924 Å and c = 12.364 Å (Journal of Physics: Condensed Matter 20, 452201_1, 2008; COD 9016374). The relaxed volume is 5.8% smaller. In the measured cell, the relaxed fractional coordinates put every atom within 0.03 Å of its measured place."], "notes_on_the_results": {"notes": ["Relaxed SrFe₂As₂: space group I4/mmm, 5 atoms in the primitive cell, 17.93 Å³ per atom, 6.47 g/cm³", "Neighbours: Sr has 8 As at 3.22 Å [SrAs₈ cube]. Fe has 4 As at 2.33 Å and 4 Fe at 2.74 Å [FeAs₄ tetrahedron]. As has 4 Fe at 2.33 Å and 4 Sr at 3.22 Å. The shortest Sr–Fe distance is 3.55 Å and Sr–Sr 3.88 Å.", "Formation energy: −0.599 eV per atom, from fcc Sr (space group Fm-3m), ferromagnetic bcc Fe (space group Im-3m) and grey As (space group R-3m).", "Magnetism: antiferromagnetic, with no net moment. Spins are opposed in half of the Fe–Fe pairs at 2.74 Å and in all at 3.88 Å. The moments within atomic spheres, whose radii are about 0.4 of each atom's shortest bond and so grow with it, are Fe ±1.51 μB.", "This is the lowest state found from 21 collinear starts. On one structure close to the final one, rougher runs with fewer k-points give the states these energies in meV per Fe, by the share of Fe–Fe pairs that are opposed: this order (half at 2.74 Å and all at 5.95 Å), −51; half at 2.74 Å and none at 5.95 Å, −42; all at 2.74 Å and all at 5.95 Å (1.0 μB on Fe), −5.9; all at 2.74 Å and none at 5.95 Å (0.8 μB on Fe), −2.3; parallel (0.2 μB on Fe), 0. With each relaxed and with the full k-points, this state lies 18.9 meV per Fe below the state without moments. The list leaves out further states, from −1.3 up.", "This order strains the crystal by up to 0.9%, which is averaged out in the structure above.", "Band gap (vdW-DF-cx): none, as the valence and conduction bands overlap, by at least 0.17 eV. The density of states at the Fermi level, averaged over about 0.1 eV, is 0.18 per eV per atom."]}, "run_times": {"this_calculation": ["VASP, vdW-DF-cx single point, 28 runs: from 23 s (5 atoms, 288 k-points, light settings) to 7.7 min (10 atoms, 256 k-points, spin-polarised) on 16 vCPUs, summing to 63 min.", "VASP, vdW-DF-cx single point (20 atoms, 108 k-points, spin-polarised, light settings): 33 min on 32 vCPUs (Intel Xeon).", "The learned potential PET-OMat, finite-difference Hessian to precondition DFT's relaxation, 7 runs: from 8 s to 10 s (both of those: 5 atoms) on 4 vCPUs (AMD EPYC), summing to 66 s.", "VASP, vdW-DF-cx relaxation, 7 runs: from 2.1 min (5 atoms, 243 k-points, 4 steps) to 17 min (10 atoms, 96 k-points, spin-polarised, 6 steps) on 16 vCPUs, summing to 52 min.", "VASP, vdW-DF-cx single point with band energies (10 atoms, 256 k-points, bands at 564 k-points, spin-polarised): 49 min on 16 vCPUs (AMD EPYC).", "Together these used 62 vCPU-hours."]}}